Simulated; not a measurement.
{"fragment": "SiI3OCH(CH2N(CH3)2)(CH3)", "formula": "SiC5H12NOI3", "face": "NiSi₂(111)", "about": "Part of a network of reactions for the thermal atomic layer deposition of NiSi2 on itself. The slab was cut from the crystal at rev-vdW-DF2's lattice (a = 5.437 Å), and is 10.9 Å thick, with its lowest 50% of atoms held and Si outermost. In rev-vdW-DF2 it had the lowest surface energy of 18 endings of 9 low-index faces that aren't polar, each in its smallest cell, at chemical potentials midway between those of the film's equilibria with its two neighbouring solids. In rev-vdW-DF2's tests of this slab with Cl, CO and an adatom, a finer k-mesh than the energies' moved an energy of adsorption by up to 0.02 eV (2.5%), a wider cell (where the site was the same) by 0.009 eV (1.1%), and more held layers by 0.01 eV (1.2%), where the percentages are of those energies' mean size.", "method": "Plane-wave PAW DFT. rev-vdW-DF2 made the structures and vibrations, from starts that learned potentials proposed, and r²SCAN+rVV10, optB88-vdW and RPBE are single points on those structures. optB88-vdW is close kin to rev-vdW-DF2, so their agreement shows little, and RPBE has no dispersion, so it binds large fragments too weakly. A star marks what is adsorbed. Each fragment is alone in its cell on a clean face, where a film that grows is crowded and rough. Energies are electronic, with no zero-point energy unless they say so. The slab is Ni48Si96, with its lowest 72 atoms held, in a cell of 1.54 nm² by 30 Å, with a dipole correction. Its k-mesh is 2×2 shifted for structures and 2×2 shifted for energies, which are extrapolated from a Gaussian smearing of 0.2 eV. Each energy had a search for lower electronic states. rev-vdW-DF2's also tested for a magnet, and the other methods have spin only where it found one. Free molecules and solids were relaxed in rev-vdW-DF2 too, in cells and meshes of their own, and each method has one cutoff for them and the slab. Atoms count as bonded within 1.22 times the sum of their covalent radii plus 0.1 Å, and hollows of different stacking aren't told apart. Wavenumbers are with the slab held still, so by the reduced mass the stretch of a bond to one of its atoms is too low, by up to about half where that atom is much the lighter.", "search": "The learned potential PET-MAD relaxed 112 starts, which were made by bringing the free molecule down onto the face, so a form that lies behind a barrier isn't among them. It then tried 96 changes to the lowest. Another learned potential relaxed 144 more starts. DFT relaxed 4 of the proposed structures.", "known_errors": ["Against 9 binding energies of H, O and small molecules on Ru, Rh and Ir, derived from measurements, the mean absolute error was 0.33 eV (29% of the mean size) in rev-vdW-DF2, 0.49 (43%) in r²SCAN+rVV10, 0.33 (29%) in optB88-vdW and 0.29 (25%) in RPBE. In rev-vdW-DF2, all of them were too strong. RPBE's error is mostly that of NH₃ and two alkanes, which it binds too weakly or not at all. In rev-vdW-DF2, 7 differences between them of over 0.2 eV (0.61 on average) were 25% off, and 100% had the right sign. So rev-vdW-DF2 missed our pass mark (0.2 eV and 25%, with differences under 50% off and 85% right in sign). Trends between faces are barely tested. No measured case had a halogen, a precursor or a large ligand, or was on Mo or a compound.", "A random 75 early fragments were searched again, about three times as hard and from another seed. In rev-vdW-DF2 that found a state over 0.1 eV lower (3% of a mean formation energy) in 6 of them, by at most 0.8 eV. The larger ones among them had had about 50 to 65 starts on PET-MAD, where later ones have 112."], "adsorption_energy_eV": {"reaction": "SiI3OCH(CH2N(CH3)2)(CH3)(g) → SiI3OCH(CH2N(CH3)2)(CH3)*", "rev-vdW-DF2": -1.37, "r²SCAN+rVV10": -1.48, "optB88-vdW": -1.53, "RPBE": 0.46, "range": "1.99 eV, 164% of their mean size (0.16 eV without RPBE)", "signs": "differ, but only by RPBE's"}, "formation_energy_eV": {"reaction": "5 CH4(g) + NH3(g) + H2O(g) + SiH4(g) + 3 HI(g) → SiI3OCH(CH2N(CH3)2)(CH3)* + 10 H2(g)", "rev-vdW-DF2": 0.27, "r²SCAN+rVV10": 0.59, "optB88-vdW": -0.08, "RPBE": 3.89, "range": "3.97 eV, 329% of their mean size (0.67 eV without RPBE)", "signs": "differ"}, "desorption": {"about": "Whole, by detailed balance with an ideal gas, assuming that every collision sticks with no barrier, on 15 sites a nm². It may react sooner. The adsorbate's atoms vibrate harmonically on a rigid slab, with imaginary modes and those under 50 cm⁻¹ raised to that, which understates the entropy of what is loosely bound.", "°C": [200, 300, 400], "rev-vdW-DF2_zero_point_change_on_adsorbing_eV": 0.05, "free_energy_of_adsorption_at_10_Pa_eV": {"rev-vdW-DF2": [0.26, 0.58, 0.9], "r²SCAN+rVV10": [0.15, 0.47, 0.79], "optB88-vdW": [0.09, 0.41, 0.73]}, "log10_rate_constant_per_s": {"rev-vdW-DF2": [6.3, 8.6, 10.2], "r²SCAN+rVV10": [5.1, 7.6, 9.4], "optB88-vdW": [4.5, 7.1, 8.9], "range": [1.8, 1.5, 1.3]}, "unbound_at_this_structure_or_too_weakly_bound_for_a_rate_in": ["RPBE"]}, "in_rev-vdW-DF2": {"bonded": "N to 1 Si", "bonds_to_the_slab_Å": {"N10–Si(s)": [2.17]}, "own_bonds_Å": {"C1–C5": 1.52, "C5–C7": 1.52, "C7–N10": 1.5, "N10–C11": 1.49, "N10–C15": 1.48, "C5–O19": 1.45, "O19–Si20": 1.63, "Si20–I21": 2.47, "Si20–I22": 2.47, "Si20–I23": 2.46}, "bader_charge_e": -0.01, "bader_charges_e": {"C1": 0.01, "C5": 0.46, "C7": 0.28, "N10": -1.06, "C11": 0.27, "C15": 0.28, "O19": -1.36, "Si20": 2.12, "I21": -0.43, "I22": -0.43, "I23": -0.47}, "work_function_eV": {"clean": 4.74, "with_it": 4.09}, "largest_move_of_a_slab_atom_Å": 0.12, "wavenumbers_cm-1": "11 20 21 29 34 41 67 69 81 101 109 114 135 167 183 213 214 227 248 300 311 327 349 383 409 419 440 499 526 684 797 878 905 957 982 1012 1037 1074 1080 1113 1145 1170 1216 1270 1282 1331 1355 1374 1389 1395 1417 1423 1427 1432 1441 1445 1449 2892 2915 2927 2935 2943 2975 3000 3003 3009 3037 3045 3065", "structure_Å": "C1 0.00 0.00 3.49; H2 -0.77 0.41 2.83; H3 -0.14 0.41 4.50; H4 -0.14 -1.09 3.54; C5 1.39 0.35 2.98; H6 1.57 -0.09 1.98; C7 1.52 1.87 2.95; H8 1.50 2.22 4.00; H9 0.63 2.27 2.43; N10 2.70 2.50 2.29; C11 2.63 3.95 2.63; H12 1.69 4.37 2.24; H13 2.65 4.06 3.73; H14 3.48 4.47 2.19; C15 4.00 1.97 2.76; H16 4.11 0.93 2.45; H17 4.07 2.04 3.85; H18 4.81 2.56 2.30; O19 2.38 -0.18 3.91; Si20 3.01 -1.66 4.19; I21 1.68 -3.49 3.20; I22 5.29 -1.78 3.24; I23 3.11 -1.88 6.63; Si(s) 2.70 2.37 0.12"}, "run_times": ["a search for a fragment's poses with the learned potential PET-MAD (167 atoms): 2,533 s on 16 vCPUs (AMD EPYC).", "relaxations with a learned potential, and not DFT (167 atoms): 42 s on one shared H100.", "rev-vdW-DF2 relaxation of a slab, 5 runs (144 to 167 atoms): 56 to 347 s each on 16 vCPUs (AMD EPYC).", "rev-vdW-DF2 single point on a slab, with a search for lower electronic states, 3 runs (144 to 167 atoms): 43 to 586 s each on 16 vCPUs (AMD EPYC, Intel Xeon).", "r²SCAN+rVV10 single point on a slab, with a search for lower electronic states, 2 runs (144 to 167 atoms): 229 to 260 s each on 16 vCPUs (AMD EPYC).", "optB88-vdW single point on a slab, with a search for lower electronic states, 2 runs (144 to 167 atoms): 49 to 83 s each on 16 vCPUs (AMD EPYC).", "RPBE single point on a slab, with a search for lower electronic states, 2 runs (144 to 167 atoms): 35 to 51 s each on 16 vCPUs (AMD EPYC).", "rev-vdW-DF2 force constants of an adsorbate by finite differences in the DFT code, 4 runs (167 atoms): 1,704 to 2,466 s each on 16 vCPUs (Intel Xeon)."]}